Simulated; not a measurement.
{"film": "amorphous Ga–Zn oxide (Ga:Zn = 5:1)", "defect": "one H in an oxygen vacancy", "series": "Single H atoms in oxygen vacancies in amorphous Ga–Zn oxide (Ga:Zn = 5:1), from site to site", "method": "Plane-wave PAW DFT in our DFT code, at the one k-point (¼, ¼, ¼) and at the film's own fixed lattice. r²SCAN found the structures, with the middle of a smooth cutoff at 330 eV in the searches and then at 540 eV. HSE06, DD-PBE0 and HISS are single points at those structures, at 510 eV. DD-PBE0 has 1/ε∞ = 0.309 of exact exchange, by the film's calculated ε∞, and HISS is a double range-separated hybrid. An even number of electrons was relaxed without spin, and then tested for a lower magnetic state in r²SCAN, but in the hybrids only at saddles with a narrow gap. \"HSE06, relaxed\" is no single point, but has each structure converged again in HSE06. At each charge DFT relaxed starting structures about the site, and for a full shell that stayed there a learned potential proposed more. The lowest form at the site was taken, which needn't be the lowest in the cell. Where hops were searched, it then settled, step by step, into any lower minimum that it reaches with its electrons kept, either over less than 0.2 eV or, if that minimum is no hop away, by a way no higher than its lowest hop. Values are for the settled form unless they say otherwise. Only forms with the H on metal were searched, and a hydroxyl beside trapped electrons may lie lower. Further electrons count as the defect's if a metal within 4.2 Å of the H has a good share of them, so their trap may be a new bond beside it. Some starts at −1 moved metals or an O by 1 to 3 Å to make room for one, and how fast such a form arises is unknown. The learned potential followed up only the first round of those starts, and only where that gave a new or lower form. A formation energy has the Fermi level at the conduction edge, counts O from ½O₂ and H from ½H₂ at rest, and has Kumagai and Oba's correction for a charge's images. A level (q/q′) is the Fermi level at which those charges tie. Levels are counted from the same method's conduction edge in the perfect cell, with its atoms at rest, so a negative one is in the gap and a positive one in the band. That edge is at Γ, from a 2×2×2 mesh. Electrons that spread over more than a quarter of the atoms are the band's, and give no value. Atoms' shares and charges, lengths and harmonic wavenumbers are r²SCAN's. A free energy adds the ideal gas and three modes for each atom that comes or goes, and no other change in the film's vibrations or edges. To see whether the glass itself had relaxed, each full shell's form was undone, with any missing O put back in the best of up to 25 holes. A form one hop away wasn't, and may include such a gain. It's the end of one of the lowest few hops, and others may end lower. In, Ga and Zn count as bonded to O within 2.65, 2.35 and 2.5 Å, and to H within 2.45, 2.2 and 2.25. A bond to O is broken or made if it passes that by 0.15 Å on both sides. Coordinates are in Å from the O, the vacant site, the H or the middle of two H.", "film's_making": "The film is modelled by 8 cubic, periodic and stoichiometric cells of 174 atoms, with no surface and no hydrogen of their own. A learned potential cooled each from a melt, at 10 K/ps from 1,900 to 700 K, at no pressure. r²SCAN relaxed the cells to zero pressure, though a cube keeps a shear stress of about 1 GPa, and aged them: it put a vacancy (neutral, and +2) or a proton at each O, or a hydride beside each metal atom, relaxed, undid that and relaxed again, and kept any form that was over 0.04 eV lower with no O–O or metal–metal bond. A wider search can still find lower ones. A sputtered or ALD film isn't made so, and its structure may differ.", "known_errors": "At 34 sites r²SCAN's search was repeated with twice the effort and another seed. Of their 60 forms, 49 kept their energy within 0.05 eV. Seven came out lower, by up to 0.4 eV (about 30% of r²SCAN's gap), and four higher, by up to 0.75. Forms in five compositions were relaxed again in cells eight times as large, in r²SCAN at the lower cutoff and with no new search. Some bare vacancies then gave their electrons to the band, and fell by 0.4 to 1.5 eV (30% of r²SCAN's gap or more), so the small cell can hold forms that a film wouldn't. They were all three neutral ones whose filled level lay within 0.3 eV of the conduction edge, three of 13 from there to 0.7, and seven of nine at +1 within 0.6, but none of 13 deeper forms. With electrons kept at the defect, 39 levels moved by 0.05 eV (root mean square; 4% of that gap), and 81 formation energies by 0.06, but 20 others, in which more than five atoms move over 0.5 Å, by 0.18 (15%). At the same structures, 16 r²SCAN levels differed in VASP by 0.04 eV, and 40 formation energies by 0.07 (root mean squares; 3 and 5% of the gap). From each method's conduction edge, 29 levels lay on average 0.57 eV higher in r²SCAN than in the RPA with G₀W₀'s edge, and 0.40 higher in HSE06 (19 and 14% of G₀W₀'s gap). DD-PBE0's and HISS's differed from the RPA's by 2 and 5% of it (root mean squares), though their gaps are 17% wider. Those tests were made before starts that rearrange the film were added at −1. With about twice the starts, that form's energy then stayed within 0.05 eV at 11 of 16 sites, fell at two, by up to 0.7 eV (about half of r²SCAN's gap), and rose at three, by up to 0.5. In cells eight times as large, 20 forms with two electrons trapped beside one H were relaxed again too. Five of the nine whose filled level lay over r²SCAN's conduction edge or within 0.3 eV of it gave them to the band, but none of 11 deeper ones. With their electrons kept, their levels moved by 0.05 eV (root mean square; 3% of r²SCAN's gap). ", "lab_check": "We found no measured thermodynamic level or formation energy of this defect in an amorphous film, so those and their trends with composition are unchecked. In crystalline ZnO, r²SCAN makes H on an O site a shallow donor, as is observed. Five of hydrogen's harmonic wavenumbers in crystalline ZnO and In₂O₃ were 5.3% from measured ones in r²SCAN (root mean square, with the stretches' anharmonicity taken out), which just misses our bar of 5%. This defect's two were 8% low and 5% high. HSE06's gap of amorphous InGaZnO₄ is 21% under measured ones, and DD-PBE0's and HISS's are 8 to 9% over.", "cell": {"atoms": "Ga60 Zn12 O102", "side_Å": 12.89, "film's_density_g/cm³": 5.2}, "site": "cell 2, site 115 (Ga3), an O that was chosen at random, apart from its cell's others", "that_O_in_the_perfect_film": {"its_metals_(and_how_many_O_each_has)": "Ga at 1.85 Å (4 O), Ga at 1.86 Å (4 O), Ga at 1.97 Å (4 O)", "Bader_charge_e": -1.32, "electron's_potential_energy_over_the_mean_at_O_eV": -0.26, "atoms_within_3.5_Å_xyz": "O 0.00 0.00 0.00; Ga 1.65 -0.79 -0.25; Ga 0.01 1.09 1.50; Ga -1.50 -0.93 -0.89; O -2.65 -0.65 0.58; O 1.66 -2.18 0.90; O -0.51 -2.08 -1.96; O 2.81 0.39 0.67; O -1.77 2.34 -0.07; O 0.38 0.00 2.97; O -2.09 0.34 -2.13; O 2.24 -0.63 -1.98; O -1.60 1.41 2.34; O 0.85 2.74 1.53; O 1.88 2.37 -1.34; Ga -2.91 1.37 1.05; O -1.35 -3.19 0.23"}, "cell's_gap_eV": {"r²SCAN": 2.14, "HSE06": 3.33, "DD-PBE0": 4.63, "HISS": 4.25, "HSE06, relaxed": 3.37}, "calculated_static_permittivity_in_the_correction": 11.0, "charges": [{"charge": "+1", "starting_structures": "25", "hydrogen_is": "H on metal", "hydrogen": [{"nearest_O_Å": 2.604, "its_metals": "Ga at 1.55 Å (3 O)", "Bader_charge_e": -0.39}], "from_the_chosen_site_Å": 0.62, "film's_change": {"furthest_move": "Zn by 0.64 Å", "move_over_0.5_Å": "1 Zn, 1 Ga and 3 O", "bonds_broken": "2 Ga–O and 1 Zn–O", "bonds_made": "1 Ga–O"}, "atoms_within_3.5_Å_xyz": "H 0.00 0.00 0.00; Ga -0.22 0.70 1.36; Ga 1.83 -1.32 -0.55; O 2.56 0.10 0.45; O -2.48 -1.06 0.35; O 1.39 -0.77 -2.22; O 0.48 2.44 1.35; O -2.12 1.90 -0.38; O 1.24 -2.52 0.65; O 0.01 -0.38 2.86; Zn 2.12 2.02 0.18; O -1.91 1.08 2.10; O 1.51 2.14 -1.61; Ga -2.26 -1.59 -1.38; Ga -3.10 0.79 0.73; Zn 1.36 -1.64 2.57; O -2.45 -0.07 -2.43", "H's_wavenumbers_cm⁻¹": [1937, 773, 646], "formation_energy_eV": {"r²SCAN": 3.93, "HSE06": 4.02, "DD-PBE0": 4.57, "HISS": 4.54, "HSE06, relaxed": 4.04}, "of_which_the_images'_correction_in_r²SCAN_eV": 0.11, "to_add_for_a_free_energy_eV": {"note": "Those two gases can't be in equilibrium together. In H₂, water sets a far lower potential for O, which wasn't calculated."}}, {"charge": "0", "starting_structures": "12, of which 5 gave electrons to the conduction band", "hydrogen_is": "H on metal", "hydrogen": [{"nearest_O_Å": 2.524, "its_metals": "Ga at 1.57 Å (3 O), Ga at 2.08 Å (4 O)", "Bader_charge_e": -0.41}], "trapped_electrons": {"of_the_highest_filled_level": "Ga with 3 O has 36% (and gains 0.58 e)"}, "from_the_chosen_site_Å": 0.59, "film's_change": {"furthest_move": "O by 0.50 Å", "bonds_broken": "1 Ga–O"}, "trapped_electrons'_Kohn–Sham_level_eV": {"r²SCAN": -0.44, "HSE06": -1.03, "DD-PBE0": -2.17, "HISS": -1.65, "HSE06, relaxed": -1.0}, "formation_energy_eV": {"r²SCAN": 4.79, "HSE06": 4.72, "DD-PBE0": 4.8, "HISS": 5.05, "HSE06, relaxed": 4.71}}, {"charge": "−1", "starting_structures": "102, of which 20 gave electrons to the conduction band, 4 trapped their charge elsewhere in the film and 4 went to another place or bonding", "hydrogen_is": "H on metal", "hydrogen": [{"nearest_O_Å": 2.66, "its_metals": "Ga at 1.54 Å (3 O)", "Bader_charge_e": -0.39}], "trapped_electrons": {"of_the_highest_filled_level": "Ga with 3 O has 19% (and gains 0.59 e), Ga with 3 O has 18% (and gains 0.69 e)", "closest_of_those_metals": "Ga–Ga at 2.42 Å, against 3.05 in the perfect film"}, "from_the_chosen_site_Å": 0.59, "film's_change": {"furthest_move": "O by 2.18 Å", "move_over_0.5_Å": "5 O, 1 Zn and 3 Ga", "bonds_broken": "4 Ga–O and 2 Zn–O", "bonds_made": "5 Ga–O and 1 Zn–O"}, "atoms_within_3.5_Å_xyz": "H 0.00 0.00 0.00; Ga -0.25 0.65 1.38; Ga 1.73 -1.42 -0.66; O -2.39 -1.07 0.45; O 2.61 -0.27 0.73; O 0.60 2.29 1.45; Zn 2.26 1.72 0.38; O 1.11 -2.60 0.58; O 1.57 1.98 -1.41; O 0.13 -0.42 2.88; O -2.18 1.92 -0.29; O -1.91 0.97 2.17; Ga -2.27 -1.69 -1.25; Ga 2.16 0.39 -2.20; Zn 1.74 -1.31 2.36; Ga -3.14 0.74 0.80; O -2.42 -0.14 -2.29", "H's_wavenumbers_cm⁻¹": [1938, 748, 660], "trapped_electrons'_Kohn–Sham_level_eV": {"r²SCAN": -1.39, "HSE06": -2.18, "DD-PBE0": -3.35, "HISS": -2.88, "HSE06, relaxed": -2.16}, "formation_energy_eV": {"r²SCAN": 4.36, "HSE06": 3.98, "DD-PBE0": 3.49, "HISS": 3.91, "HSE06, relaxed": 3.95}, "of_which_the_images'_correction_in_r²SCAN_eV": 0.15, "to_add_for_a_free_energy_eV": {"note": "Those two gases can't be in equilibrium together. In H₂, water sets a far lower potential for O, which wasn't calculated."}}], "level_(+1/−1)_from_the_conduction_edge_eV": {"r²SCAN": 0.22, "HSE06": -0.02, "DD-PBE0": -0.54, "HISS": -0.32, "HSE06, relaxed": -0.05}, "stable_charge_at_the_conduction_edge,_before_any_hop": {"r²SCAN": "+1", "HSE06": "−1", "DD-PBE0": "−1", "HISS": "−1", "HSE06, relaxed": "−1"}, "those_methods_agree_on_it": false, "formation_energy_of_this_site's_vacancy_with_no_H,_before_any_settling_elsewhere,_by_charge_eV": {"+2": {"r²SCAN": 5.1, "HSE06": 5.42, "DD-PBE0": 6.54, "HISS": 6.37, "HSE06, relaxed": 5.47}, "0": {"r²SCAN": 3.79, "HSE06": 3.6, "DD-PBE0": 3.68, "HISS": 3.91, "HSE06, relaxed": 3.59}}, "energy_of_filling_it_from_H₂,_for_each_H,_with_electrons_at_the_conduction_edge_eV": {"from charge 0 to +1": {"r²SCAN": 0.15, "HSE06": 0.42, "DD-PBE0": 0.89, "HISS": 0.63, "HSE06, relaxed": 0.45}, "from charge +2 to +1": {"r²SCAN": -1.17, "HSE06": -1.41, "DD-PBE0": -1.97, "HISS": -1.83, "HSE06, relaxed": -1.42}}, "repeats": [{"method": "Exact exchange with RPA correlation in our DFT code, on r²SCAN's orbitals, with a screening cutoff of 200 eV and at the same k-point and structures. The program warns of so coarse a mesh, but in one InGaZnO₄ cell a 2×2×2 one moved a level and two barriers by under 0.01 eV (about 1% of a barrier). The gap and the edge are G₀W₀'s, on r²SCAN, with a 2×2×2 mesh and a screening cutoff of 100 eV, and the images' correction is r²SCAN's.", "cell's_gap_eV": 4.16, "level_(+1/−1)_from_the_conduction_edge_eV": -0.51}], "notes": ["At charge 0, in r²SCAN, the highest filled level lies over the conduction edge or within 0.6 eV of it, so in a larger cell the band may take its electrons.", "At charge −1, a start whose charge was trapped further off, and so doesn't count as this defect's, lay 0.3 eV lower in the search.", "At charge −1, the film doesn't go back once the defect is undone, but in r²SCAN stays 0.17 eV over where it began."], "note_on_the_runs": "A run of rough relaxations has up to four, with the time of all and the steps of the longest.", "run_times": ["rough r²SCAN relaxations of a search, in our DFT code, 81 runs (174 atoms): 88 to 2,579 s each on 4 vCPUs (AMD EPYC, AMD EPYC 9755, Intel Xeon).", "relaxations with a learned potential, and not DFT, 2 runs (174 atoms): 6 to 7 s each on one shared H100.", "r²SCAN relaxation and single point, in our DFT code, 6 runs (174 atoms): 186 to 1,120 s each on 8 vCPUs (AMD EPYC, AMD EPYC 9755, Intel Xeon).", "single points in HSE06, DD-PBE0, HISS, with the search for lower states, in our DFT code, 3 runs (174 atoms): 38 to 93 s each on one H100.", "HSE06 relaxation and single point, in our DFT code, 3 runs (174 atoms): 21 to 45 s each on one H100.", "single points in HSE06, DD-PBE0, HISS, with the search for lower states, in our DFT code, 2 runs (174 atoms): 733 to 1,206 s each on 16 vCPUs (AMD EPYC, Intel Xeon).", "HSE06 relaxation and single point, in our DFT code, 2 runs (174 atoms): 529 to 810 s each on 16 vCPUs (Intel Xeon).", "r²SCAN force constants by finite differences, in our DFT code, 3 runs (174 atoms): 209 to 742 s each on 8 vCPUs (AMD EPYC, AMD EPYC 9755, Intel Xeon).", "the molecule O₂ in each method, in our DFT code (2 atoms): 44 s on one H200.", "the molecule H₂ in each method, in our DFT code (2 atoms): 41 s on one H200.", "single point with r²SCAN, then GW, in our DFT code (174 atoms): 38 s on one H100.", "single point with r²SCAN, then the RPA, in our DFT code, 2 runs (174 atoms): 90 s each on one H100.", "single points in r²SCAN, HSE06, DD-PBE0, HISS, with the search for lower states, in our DFT code (174 atoms): 7,914 s on 32 vCPUs (Intel Xeon).", "single points in HSE06, with the search for lower states, in our DFT code (174 atoms): 40 s on one H100."]}